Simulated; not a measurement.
{"formula": "Mg2Co3Sn", "space_group": "R-3m", "property": "magnetocrystalline anisotropy and orbital moments", "method": {"name": "r²SCAN with spin–orbit coupling, in the projected form, by second variation, summed by tetrahedra, without the spins' canting", "program": "dft", "known_error": "On 20 ferromagnetic metals in our tests, given their measured structures and orders, it had the measured easy direction for 16 and the anisotropy constant within a factor of two for 10, but another order can reverse its sign. r²SCAN has no unique form for spins that can tilt. On 60 random magnets with small cells, in the DFT code but with smearing, older PAW data and coarser k-meshes, the spin–orbit part in its multicollinear form, which we trust less, differed from the projected form's by a median of 21%, and had the other sign for 6."}, "notes": ["The anisotropy is for 0 K, and includes the dipolar energy. We haven't tested the orbital moments against measurements.", "The remaining notes are on the crystal's structure and ground state.", "r²SCAN puts the magnetic metals Cr, Fe and Co too low in energy beside many of their compounds, so one that has been made can seem unstable, most of all where that element is among its competing phases.", "r²SCAN can give a metal moments that are too large, or that the real one lacks, and can choose the wrong order."], "caution": "Some of these results are doubtful; see the notes after them.", "structure": {"cell": {"a": 5.023, "c": 12.788}, "sites": [["Mg", "6c", 0, 0, 0.386], ["Co", "9d", 0.5, 0, 0.5], ["Sn", "3a", 0, 0, 0]], "relaxed_in": "r²SCAN", "starting_structure": "a guess, made by putting other elements into a known structure and scaling its cell"}, "values": {"anisotropy_constant_MJ_per_m3": -0.066, "anisotropy_energy_meV_per_magnetic_atom": -0.013, "easy_plane_at_right_angles_to": "c", "direction_is_clear_of_the_k_point_error": false, "spin_magnetisation_T": 0.61, "orbital_moments_μB": {"spins along c": {"Co": 0.093}, "spins along a": {"Co": 0.073}}}, "ground_state": {"method": "r²SCAN", "program": "dft", "energy_above_hull_meV_per_atom": 134, "magnetic_order": "ferromagnetic"}, "notes_on_the_results": {"notes": ["Spin–orbit coupling is added to the collinear state by second variation. In r²SCAN the spin moments within atomic spheres are Mg −0.06, Co 1.79 μB.", "The spins come out lying in the plane at right angles to c. Along c they cost 0.0128 meV per magnetic atom more, so K = −0.066 MJ/m³, to within about 0.104 from the k-points and how they are summed. K is too near its error, so which direction is easier isn't settled.", "In meV per magnetic atom, the energy along a less that along c is made of +0.052 from spin–orbit coupling in second variation with smearing, −0.040 from removing the smearing and −0.025 from the dipolar fields between the atoms (without a sample's shape). Half the change in each element's spin–orbit energy is Mg +0.002, Co +0.235, Sn −0.175. That splits what two elements cause together equally between them, and would add up to the first part if second order were exact. The shares leave out what removing the smearing adds, so they are at best a rough guide to which element causes the anisotropy.", "Orbital moments are means over a site's atoms, projected on orthogonalised (Löwdin) atomic orbitals, in second variation, and positive where parallel to the atom's spin.", "The anisotropy field 2|K|/M would be 0.270 T, but no field, magnetic hardness or energy product is given as a value, since K's sign isn't settled.", "The elements' parts nearly cancel, so second variation may be far off a self-consistent result.", "The dipolar part is summed over the spin density of the run without spin–orbit coupling. It leaves out each atom's field on itself, taking an atom to be all the points that lie nearest to it. With touching spheres as the atoms, it would be −0.0240 meV per magnetic atom, in place of −0.0247.", "In its projected form, r²SCAN sees the spin density only along the direction that is being tested, so a tilt of the spins away from that direction has no exchange field. Symmetry lets the spins cant when they lie along some of these directions. The projected form leaves out the energy of that canting, which can exceed the whole anisotropy, and reverse its sign.", "The finest k-mesh has 11,664 points. The directions' energies are summed on it by tetrahedra, which have no smearing but converge more slowly with the k-mesh. The density, the spin and orbital moments and the elements' shares have a Gaussian smearing of 0.1 eV. The PAW data and the cutoff, of 561 eV, are the defaults of the DFT code."]}, "run_times": {"this_property": ["r²SCAN single point (6 atoms, 432 k-points, spin-polarised): 16 s on 4 vCPUs (Intel Xeon).", "NumPy and SciPy, dipolar sum over the spin density: 3 s on 4 vCPUs (Intel Xeon).", "r²SCAN single point with force-theorem magnetic anisotropy, continued from the converged state, 2 runs (6 atoms, 432 k-points, spin-polarised): 1.7 min (3,456-point k-mesh for the non-self-consistent bands) and 4.0 min (11,664-point k-mesh for the non-self-consistent bands) on 4 vCPUs (Intel Xeon).", "Together these used 24 vCPU-minutes."]}}